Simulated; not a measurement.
{"formula": "Cs2SrZn2S4", "space_group": "C2/m", "property": "refractive index and optical absorption", "method": {"name": "r²SCAN+rVV10 by independent particles, moved to HSE06's gap, without excitons, local fields, phonons or spin–orbit coupling", "program": "dft", "known_error": "In our tests on 54 crystals with direct gaps over 1.2 eV, it missed the refractive index measured below the gap by 3% on average, while Abbe numbers were about a quarter too high, and absorption near the edge was often only half the measured."}, "notes": ["The onsets share the error of HSE06's gap. In our tests on 150 semiconductors to which it gave 1 to 4 eV, HSE06 missed the measured gap by 0.3 eV on average, and was up to about 1 eV too narrow in ionic ones.", "The remaining notes are on the crystal's structure and ground state.", "The gap in r²SCAN+rVV10 is typically 20 to 30% too narrow, by our tests."], "values": {"refractive_index_at_long_wavelengths": 2.08, "electronic_permittivity": 4.33, "refractive_index_at_589_nm": 2.15, "refractive_index_at_589_nm_by_polarisation": {"along c": 2.12, "along b": 2.17, "perpendicular to the bc plane": 2.18}, "birefringence_at_long_wavelengths": 0.052, "birefringence_at_589_nm": 0.058, "abbe_number": 20, "onset_of_direct_absorption_at_1_per_μm_eV": 3.69, "onset_above_band_gap_eV": 0.21, "onset_of_direct_absorption_at_10_per_μm_eV": 4.55, "direct_absorption_at_589_nm_per_μm": 0, "efficiency_of_an_ideal_solar_cell_0.5_μm_thick_by_direct_absorption_percent": 0.7}, "structure": {"cell": {"a": 15.787, "b": 4.088, "c": 8.125, "beta": 109.64}, "sites": [["Cs", "4i", 0.1311, 0, 0.5403], ["Sr", "2a", 0, 0, 0], ["Zn", "4i", 0.3279, 0, 0.0321], ["S", "4i", 0.2053, 0, 0.145], ["S", "4i", 0.4689, 0, 0.2315]], "relaxed_in": "r²SCAN+rVV10", "starting_structure": "a calculated one from the Alexandria database"}, "ground_state": {"method": "r²SCAN+rVV10", "program": "dft", "energy_above_hull_meV_per_atom": 16, "magnetic_order": "none"}, "notes_on_the_results": {"notes": ["Every transition is moved up by 0.63 eV, which makes the least direct gap 3.49 eV, as in HSE06. That is also its band gap.", "The transition across r²SCAN+rVV10's least direct gap, at Γ, is allowed: its Kane energy 2|p|²/m is 1.03 eV, as a mean over polarisations.", "Some polarisation reaches 1 per μm at 3.53 eV, and at 3.90 eV all of them do, a spread of 0.37 eV. The first polarisation lies along b and the last nearly perpendicular to the bc plane, 90° apart.", "Up to 10 eV, the mean ε₂, smoothed by 0.1 eV, has a peak of 6.9 at 6.5 eV."]}, "run_times": {"this_property": ["HSE06 single point with band energies (9 atoms, 36 k-points, bands at 4 k-points): 14 s on 16 vCPUs (Intel Xeon).", "r²SCAN+rVV10 single point with independent-particle optics (9 atoms, 80 k-points, 88 bands, k·p interpolation between the k-points): 2.2 min on 4 vCPUs (Intel Xeon).", "r²SCAN+rVV10 single point with independent-particle optics (9 atoms, 80 k-points, 1 k-point for the optics, 25 empty bands): 60 s on 4 vCPUs (Intel Xeon).", "Together these used 17 vCPU-minutes."]}}